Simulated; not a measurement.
{"formula": "TlCuPS3", "space_group": "P2_1/c", "property": "spin–orbit splittings at the band edges", "method": {"name": "r²SCAN with spin–orbit coupling", "program": "dft", "known_error": "In our tests on 11 semiconductors with no atom heavier than tellurium, r²SCAN's split-off energies were typically 5% under the measured ones (in Carrier and Wei, arXiv:cond-mat/0403409), while its gaps are usually too narrow, and its spin splittings have had only one test against measurement (Sakano et al., arXiv:1205.3005)."}, "notes": ["The bands, and so the gap, were made self-consistent with spin–orbit coupling, with no atom moved.", "The crystal has an inversion, which with time reversal keeps every level twofold, so no band's spins are split.", "Coordinates of k are in the reciprocal axes of the conventional cell.", "The remaining notes are on the crystal's structure and ground state.", "r²SCAN puts Cu's and Ag's filled d levels too high, so such a compound's gap is typically 0.6 to 1.1 eV too narrow, and can close.", "With spin–orbit coupling a gap in r²SCAN is usually too narrow, so it needn't be nearer the real one than the gap without."], "values": {"r²SCAN_gap_without_the_coupling_eV": 2.37, "r²SCAN_gap_with_the_coupling_eV": 2.02, "valence_top_at": "near k = (0.38, 0, −0.71)", "conduction_bottom_at": "Γ", "valence_spin_splitting_meV": 0, "valence_spin_splitting_coefficient_α_eV_Å": 0, "conduction_spin_splitting_meV": 0, "conduction_spin_splitting_coefficient_α_eV_Å": 0}, "structure": {"cell": {"a": 7.498, "b": 8.754, "c": 11.095, "beta": 130.9}, "sites": [["Tl", "4e", 0.1913, 0.0235, 0.2592], ["Cu", "4e", 0.4163, 0.1663, 0.7392], ["P", "4e", 0.4253, 0.606, 0.4259], ["S", "4e", 0.1887, 0.5299, 0.199], ["S", "4e", 0.282, 0.7244, 0.5038], ["S", "4e", 0.29, 0.222, 0.018]], "relaxed_in": "r²SCAN", "starting_structure": "a calculated one from the Materials Project"}, "ground_state": {"method": "r²SCAN", "program": "dft", "energy_above_hull_meV_per_atom": 0, "magnetic_order": "none"}, "notes_on_the_results": {"notes": ["Without the coupling, neither edge is a threefold level that lies clear of the other bands, so no split-off energy is given."]}, "run_times": {"this_property": ["r²SCAN+SOC single point with band energies (24 atoms, 3×3×3 k-mesh, with a search for the band edges over many further k-points): 35 s on 16 vCPUs (AMD EPYC)."]}}